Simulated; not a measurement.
{"formula": "VRh2Pd", "space_group": "P4/mmm", "property": "relaxed structure and formation energy", "method": {"name": "r²SCAN", "program": "dft", "known_error": "On magnetic metals in our tests, it missed measured formation enthalpies by 0.08 eV per atom and volumes by 2% on average. Its competing phases and elements may have used any of our builds. Put on one zero, their energies agreed within 0.13 meV per atom in nine of ten, but about one magnetic run in fifty ended in another state."}, "notes": ["A learned potential took the relaxation's first steps, and DFT finished it. No distortion of lower symmetry was looked for, except any that an order of spins or orbitals brings, so the crystal may be unstable against one.", "The hull is built from a list of measured and predicted phases of these elements, in the same method. Most of those were relaxed by a learned potential and then loosely by DFT, which in a few left the potential's cell as it was.", "In our tests the cohesive energies of 22 transition metals missed by 0.4 eV per atom on average, and a compound carries its elements' errors in proportion.", "The states at the Fermi level are averaged over about 0.1 eV.", "The formation energy is relative to bcc V, fcc Rh and fcc Pd (ferromagnetic in r²SCAN, unlike the real metal; the moments lower that metal by about 10 meV per Pd atom).", "Our list of phases has no other structure of this formula, so none was compared.", "r²SCAN can give a metal moments that are too large, or that the real one lacks, and can choose the wrong order."], "values": {"formation_energy_eV_per_atom": -0.299, "energy_above_hull_meV_per_atom": 76, "cohesive_energy_eV_per_atom": 5.21, "band_gap_eV": 0.0, "states_at_fermi_level_per_eV_per_atom": 0.94, "unenhanced_sommerfeld_coefficient_mJ_per_K2_per_mol_of_atoms": 2.21, "density_g_per_cm3": 10.96, "volume_Å3_per_atom": 13.76, "magnetic_order": "antiferromagnetic", "kind_of_order_is_decided_in_this_method": true, "net_moment_μB_per_formula_unit": 0.0, "dimensions_of_bonding": 3, "is_polar": false, "nearest_neighbours_Å": {"Rh–Pd": 2.67, "V–Rh": 2.67}, "neighbours": {"V": "8 Rh at 2.67 Å and 4 Pd at 2.72 Å [cuboctahedron]", "Rh": "4 V at 2.67 Å, 4 Pd at 2.67 Å and 4 Rh at 2.72 Å [cuboctahedron]", "Pd": "8 Rh at 2.67 Å and 4 V at 2.72 Å [cuboctahedron]"}, "shortest_distances_of_other_pairs_Å": {"V–V": 3.72, "Pd–Pd": 3.72}, "lowest_mixture_of_other_formulas": [{"formula": "VRh3", "space_group": "P6_3/mmc", "share_of_atoms": 0.667, "formation_energy_eV_per_atom": -0.424, "structure_is_from": "the Materials Project"}, {"formula": "VPd3", "space_group": "I4/mmm", "share_of_atoms": 0.333, "formation_energy_eV_per_atom": -0.278, "structure_is_from": "the Materials Project"}], "energy_above_that_mixture_meV_per_atom": 76}, "structure": {"cell": {"a": 3.849, "c": 3.716}, "sites": [["V", "1a", 0, 0, 0], ["Rh", "2e", 0, 0.5, 0.5], ["Pd", "1c", 0.5, 0.5, 0]], "relaxed_in": "r²SCAN", "before_relaxation": {"source": "a calculated one from the Alexandria database", "space_group": "P4/mmm", "cell": {"a": 3.877, "c": 3.754}, "sites": [["V", "1a", 0, 0, 0], ["Rh", "2e", 0, 0.5, 0.5], ["Pd", "1c", 0.5, 0.5, 0]]}}, "notes_on_the_results": {"notes": ["The VRh₃ in the mixture lies 9 meV per atom below a measured form, which is in space group Pm-3m (COD 1523066)."]}, "run_times": {"relaxation_and_ground_state": ["The learned potential PET-OMat, first guess at the structure, which DFT may not use (4 atoms): 7 s on 4 vCPUs (AMD EPYC).", "r²SCAN single point, 10 runs: from 5 s (4 atoms, 768 k-points, light settings) to 39 s (8 atoms, 384 k-points, spin-polarised, light settings) on 4 vCPUs (AMD EPYC), summing to 2.9 min.", "r²SCAN single point, 2 runs (8 atoms, spin-polarised): 10 s (384 k-points, light settings) and 17 s (2,025 k-points) on 16 vCPUs (AMD EPYC).", "r²SCAN relaxation (4 atoms, 686 k-points, spin-polarised, 5 steps): 16 s on 4 vCPUs (AMD EPYC).", "r²SCAN relaxation, 3 runs (spin-polarised, 4 steps): from 18 s (4 atoms, 4,050 k-points) to 27 s (8 atoms, 2,025 k-points) on 16 vCPUs (AMD EPYC), summing to 64 s.", "r²SCAN single point with band energies (8 atoms, 2,025 k-points, bands at 163 k-points, spin-polarised): 23 s on 16 vCPUs (AMD EPYC).", "Together these used 43 vCPU-minutes."]}}